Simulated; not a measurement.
{"film": "MoSi2", "face": "tetragonal MoSi₂(112)", "precursor": "Mo((CH3)3CN)2(N(CH3)2)2", "co_reactants": ["SiH4", "H2"], "about": "A calculated cycle of thermal atomic layer deposition (ALD), in growth on one face of the film itself, so it says nothing of nucleation on another material. Its values are calculated, and use a measurement only where they say so. The precursor and the process may never have been tried, and volatility wasn't calculated. * marks an adsorbed species, (g) a gas and (s) a solid. Formulas show which atoms are joined, and no multiple bonds.", "caveat": "In rev-vdW-DF2's tests of this slab with Cl, CO and an adatom, a finer k-mesh than the energies' moved an energy of adsorption by up to 0.02 eV (1.8%), a wider cell (where the site was the same) by 0.03 eV (2.3%), and more held layers by 0.09 eV (7.4%), where the percentages are of those energies' mean size. Its outer atoms shift off their symmetric places, in patterns that lie within 0.02 eV a cell of one another. The film is taken to be this form of the crystal, though it may grow in another, or be amorphous.", "series": ["Thermal ALD on tetragonal MoSi₂(112) with SiH4 and then H2, in which the metal's precursor changes", "Thermal ALD on tetragonal MoSi₂(112) from Mo((CH3)3CN)2(N(CH3)2)2, in which the co-reactant changes", "Thermal ALD from Mo((CH3)3CN)2(N(CH3)2)2 and SiH4 and then H2, in which the film or its face changes"], "conditions": "Mo((CH3)3CN)2(N(CH3)2)2 at 10 Pa for 2 s, then SiH4 at 100 Pa for 10 s, then H2 at 100 Pa for 10 s, each followed by 5 s in vacuum.", "method": {"slab": "The slab was cut from the crystal at rev-vdW-DF2's lattice (a = 3.215, c = 7.867 Å), and is 8.3 Å thick, with its lowest 57% of atoms held and Si outermost. In rev-vdW-DF2 it had the lowest surface energy of 19 endings of 9 low-index faces that aren't polar, each in its smallest cell, at chemical potentials midway between those of the film's equilibria with its two neighbouring solids.", "dft": "Plane-wave PAW DFT in our DFT code. Each adsorbed fragment and each step was calculated alone on a slab about 11 to 14 Å wide. Learned potentials proposed poses and paths, and rev-vdW-DF2 gave the structures and the adsorbates' harmonic vibrations. r²SCAN+rVV10, optB88-vdW and RPBE are single points on those. optB88-vdW is close kin to rev-vdW-DF2, so their agreement shows little. RPBE has no dispersion, and can leave a molecule unbound on those structures, which acts as a false barrier to its landing, so its kinetics means little for bulky precursors.", "network": "The steps were listed by rule: the loss of each ligand, the scissions of small fragments, chosen transfers of H and of ligands, and the ways to volatile products. A step outside that list may be faster. A metal complex or silane that any of our cycles doses is taken only in the pose in which it lands, even where a step makes it on the face. Some have a form that is lower by 0.2 to about 2 eV, so such a step can be far too slow. A larger ligand breaks down only by the one or two routes that a rough search with the learned potential PET-MAD found easiest, and takes H in one order. That choice matters: for one Ru precursor, adding other cycles' carbon fragments cut the growth 7 to 600 times, and the precursor's own deposition thousands of times.", "rates": "Harmonic transition-state theory, on the adsorbates' own modes less a saddle's lowest, with those under 50 cm⁻¹ raised to that, and ideal gases with their full entropy. There's no tunnelling, and equivalent paths count once. Diffusion and a molecule's landing in its adsorbed state are assumed to have no barrier. An atom joins or leaves a solid, with no barrier, as a bare adatom. On a flat face a lone one usually lies well above the solid, so the last ligand may leave more easily at a real step or island. A metal atom can also do so with one of the face's O, as at a kink, and in a further run with one halogen. Either can give etching, which may or may not be real. Where DFT's layers of a compound film's own elements, or of Al or Zn, gather into islands, atoms also pass straight between those and the solids, which can speed etching as well as growth, though a step's values are a lone adatom's. Other atoms first have to leave theirs.", "simulation": "Our own mean-field rate equations, with 15 sites a nm² and nothing fitted to measurements, ran from the clean face for up to 100 cycles. Residues can go on building up for thousands, so even a growth that isn't marked as still changing may later fall, or stop. By-products never return, one with a metal, Si or B but no C or H leaves no faster than its vapour pressure in that functional allows (where it isn't also a reactant, and the calculated solids and 100 Pa of O2 can make it up; RPBE's is often many powers of ten above the others', and can give false etching), and the face keeps its structure. In a cycle, residues stay on top and block the face, and a solid that their chemical potentials favour is only noted. The precursor was also run by itself, on the steps that all its cycles on this face share, and once more with its metal's carbides, nitrides, oxides and phosphides free to grow and one atomic layer of the film within reach. Any carbon of its own can also become graphite, with no barrier, in a third such run, and in no other. In those three its own O, and its N except on a nitride, are crowded as its other fragments are. No other solid has a surface of its own, so the model can miss the growth of an oxide that ends a real window. The cycles ended sooner only where they repeated exactly, or were very slow to integrate. Any others are marked as still changing if their deposit varied by over 5% plus 0.005 atoms a nm² in the last 30, unless they swing. A swing's mean can depend on the time steps. The metal and each calculated compound of the film's two elements can grow, with no barrier to nucleation or to mixing, though a bare metal atom reaches a compound only through its pure solid, and one atomic layer of the earlier film can react in each cycle, or in the whole of a reactant's run by itself. Many windows rest on that depth. Si or B that nothing takes up stays adsorbed, so its dose limits itself by assumption. Bare foreign adatoms that are under 1e-20 a site name no solid, unless the face also holds islands of them, or bare carbon chains.", "crowding": "A fragment's binding weakens as in DFT's layers of it, or of one with the same two or more atoms other than H, and steeply beyond the densest, which a small cell can make too sharp for a large ligand. Any other, and NH3, is raised by the layer's spreading pressure times its van der Waals footprint, and if it's volatile by at most its binding. Any attraction in DFT's layers is left out, unless single atoms gather into islands. A gas with a calculated vapour pressure counts as volatile above 1e-4 Pa, a sharp switch that can itself start or stop the growth. Only this cycle's own layers lend their curves, so another cycle on this face may crowd the same fragment differently. A molecule that may lie on top of the layer takes almost no room, so one that evaporates slowly can pile up past a layer. A metal complex's saddle is raised as its reactants are, and any other by the mean of its two sides. There are no hydrogen bonds between unlike species, so NH3 and H2O are hindered too much. In 5678 of our rev-vdW-DF2 calculations of a fragment or a saddle in a layer of another, made after this rule was chosen, the mean rise was 0.52 eV, and 0.80 eV by this rule, whose mean error was 0.50 eV (77% of the rises' mean size). 40% of those layers were of O, CO, Cl or F, and 75% on pure metals. A full layer can jam, since a step's products need their whole size in it, which can give a false lack of growth. Growth can be very sensitive to those sizes: making one residue 7% smaller cut one cycle's a hundredfold, and giving fragments that differ only in H their own sizes, in place of one, moved some onsets by over 200 K, in several functionals alike. The model also assumes that H crowds only H, that bare metal atoms crowd only each other, that a co-reactant's own O, N, halogen, Si, B, Al or Zn species crowd only each other (but for O beside a halide or oxide precursor), and that all the rest crowd each other. In DFT's layers those groups do crowd each other. The assumption stands in for a real layer's defects and for reactions on top of it, so the groups' amounts can add up to more than a real face holds. One further run has a single group. Where a layer was calculated in two cells, and its lone fragment binds more strongly in the wider one than in the narrower, that gain is left out, as is any smaller repulsion."}, "checks_against_measurements": ["This model missed our pass mark against published processes (70% of each outcome right, and temperatures within 50 K, better than guessing their median and 75% in order). So did an earlier version, whose cases guided its changes. It ran at its own doses, on flat faces, and is fitted to no case, but wasn't built blind to any. Growth counted, self-limited or not, at any temperature that the paper tried, unless one foreign solid stayed favoured. The figures are rev-vdW-DF2's. Its new cases are too few for a pass. Of 6 processes that grew the metal, it grew it in 3, but all of those are just old cases with one more dose. In 6 that grew an oxide or a nitride, it grew no metal, but nothing else either. For 7 precursors, its temperatures of decomposition were a mean 219 K from the published ones (42% of the absolute temperature; +162 K with its sign), or 120 K (23%; +40 K) if their carbon can become graphite, against 85 K for guessing their median. Many of the published ones are only upper bounds, and one is disputed. On the old cases, which are no test of the changes, it grew the metal in 19 of the 24 that did (RPBE in 4, and rev-vdW-DF2 in 2 if every adsorbate crowds every other), and wrongly in 3 of the 11 that didn't. It was off by 78 K (16%; +58 K) in 18 lowest reported temperatures of growth, against 47 K for guessing, and by 267 K (50%; +255 K) in 8 of decomposition, or 126 K (24%; +37 K) with graphite, against 86 K. Temperatures outside 50 to 650 °C count as those ends, and without graphite 9 of the 15 precursors didn't decompose below 650 °C. Most of the processes that grew the metal burn the ligands of Ru, Rh or Ir, and none confirms the model's growth from a chloride, or of a silicide or an aluminide.", "Against the tabulated enthalpies of 26 whole reactions of 12 precursors (halides, carbonyls and RuO₄), for each molecule of precursor, the mean absolute error was 1.57 eV (47% of the mean size) in rev-vdW-DF2, 1.59 (47%) in r²SCAN+rVV10, 1.94 (57%) in optB88-vdW and 1.76 (52%) in RPBE. Every one was too far uphill in every method, so the methods' spread doesn't show this error. VASP repeated three of them in all but RPBE, and was a further 0.05 to 0.36 eV uphill (2% to 13% of the error). In rev-vdW-DF2, 93 differences between them of over 0.3 eV (5.1 on average) were 15% off, and 95% had the right sign. So rev-vdW-DF2 missed our pass mark (0.5 eV and 15%). For 3 that burn two precursors' ligands, the mean absolute error was 5.53 eV (8.9% of the mean size) in rev-vdW-DF2, 4.46 (7.1%) in r²SCAN+rVV10, 5.67 (9.1%) in optB88-vdW and 4.88 (7.8%) in RPBE. So rev-vdW-DF2 missed our pass mark (the same).", "Against 15 barriers of small molecules on Ru, Rh, Ir and NiAl, derived from measurements (three are those of functionals that match molecular beams, one of them RPBE), the mean absolute error was 0.41 eV (46% of the mean size) in rev-vdW-DF2, 0.50 (55%) in r²SCAN+rVV10, 0.35 (39%) in optB88-vdW and 0.16 (18%) in RPBE. On average rev-vdW-DF2 put the 7 from the gas 0.56 eV (77%) too low, the 5 splittings on the surface 0.29 eV (31%) too low and the 3 recombinations 0.28 eV (22%) too high. In rev-vdW-DF2, 29 differences between them of over 0.2 eV (0.87 on average) were 58% off, and 86% had the right sign. So rev-vdW-DF2 missed our pass mark (0.2 eV and 25%, with differences under 50% off and 85% right in sign). RPBE met it. Trends between faces are barely tested. No measured case had a halogen, a precursor or a large ligand, or was on Mo or a silicide.", "Against 9 binding energies of H, O and small molecules on Ru, Rh and Ir, derived from measurements, the mean absolute error was 0.33 eV (29% of the mean size) in rev-vdW-DF2, 0.49 (43%) in r²SCAN+rVV10, 0.33 (29%) in optB88-vdW and 0.29 (25%) in RPBE. In rev-vdW-DF2, all of them were too strong. RPBE's error is mostly that of NH₃ and two alkanes, which it binds too weakly or not at all. In rev-vdW-DF2, 7 differences between them of over 0.2 eV (0.61 on average) were 25% off, and 100% had the right sign. So rev-vdW-DF2 missed our pass mark (0.2 eV and 25%, with differences under 50% off and 85% right in sign). Trends between faces are barely tested. No measured case had a halogen, a precursor or a large ligand, or was on Mo or a compound."], "this_network": {"fragments": 82, "steps": {"with a saddle": 116, "with no saddle on their lowest proposed path": 5, "with an estimated top": 2}, "layers": 17}, "how_steps_are_given": "Each functional's list is the reaction energy and the barrier (electronic, in eV), and log10 of the rate constant per second at 200, 300 and 400 °C. All are for the bare face, and count from reactants that lie apart, so crowding changes them. A rate is the constant times each reactant's coverage, and a landing's is for one site at its dose's pressure. The bonds and the prefactor are rev-vdW-DF2's, and the prefactor goes with the electronic barrier at 300 °C. The lists of fastest steps rank only scissions, chosen transfers and desorption, and not additions or most other reverse steps, which may be faster.", "cycle": {"simulation": "rev-vdW-DF2's at 450 °C", "outcome": "self-limited growth, with solid Si3N4 favoured", "its last cycle's balance for each Mo atom, to two figures, without traces but with side reactions, which an endless supply of gas can make huge": "Mo((CH3)3CN)2(N(CH3)2)2(g) + 2 SiH4(g) → MoSi2(s) + 2 CH3C(CH2)CH3(g) + 2 CH3NCH2(g) + 4.1 H2(g) + 0.37 N2(g) + 1.3 NH3(g)", "route": "One closed route along that cycle's net flows, for one unit of MoSi2. Others run beside it, so its net reaction needn't be the balance. On balance this route takes up no H2.", "net": {"reaction": "Mo((CH3)3CN)2(N(CH3)2)2(g) + 2 SiH4(g) → MoSi2(s) + 2 CH3C(CH2)CH3(g) + 2 CH3NCH2(g) + 3 H2(g) + 2 NH3(g)", "electronic energy, and free energy at 200, 300 and 400 °C with each gas at 1 bar, in eV": {"rev-vdW-DF2": [0.47, -3.82, -4.65, -5.5], "r²SCAN+rVV10": [0.54, -3.74, -4.58, -5.42], "optB88-vdW": [1.13, -3.15, -3.99, -4.83], "RPBE": [-0.39, -4.68, -5.52, -6.36]}, "agreement": "The functionals agree on the sign at 300 °C, where they differ by up to 1.53 eV, or 33% of its mean size.", "by_other_methods": {"about": "Enthalpy at 298 K, partly from measurement. The gases and the solid's free atoms are in each method, in Gaussians, with rev-vdW-DF2's vibrations. The atoms condense by their elements' measured enthalpies of sublimation (CRC Handbook, 2000), and a compound forms from its elements in rev-vdW-DF2. It has no spin–orbit coupling, whose lowering of a heavy atom would put deposition further downhill. No rate or simulation uses it. Against the tabulated enthalpies of 12 reductions of gaseous halides and oxides by H₂, the mean absolute error was 0.46 eV (20% of the mean size) in ωB97M-V, 0.55 (23%) in ωB97M(2) and 0.35 (15%) in CCSD(T). So ωB97M-V missed our pass mark (0.5 eV and 15%). On the 26 reactions by which the slabs' methods were checked, the mean absolute error was 0.72 eV (21% of the mean size) in ωB97M-V, 0.85 (25%) in ωB97M(2) and 0.32 (9.4%) in CCSD(T). On the 3 that burn ligands, the mean absolute error was 1.68 eV (2.7% of the mean size) in ωB97M-V, 1.68 (2.7%) in ωB97M(2) and 0.32 (2.1%) in CCSD(T) (on the 1 that gave a value). No scored case had Rh or Ir.", "enthalpy_at_25_°C_eV": {"ωB97M-V": -1.23, "ωB97M(2)": -0.21}}}, "doses": [{"dose": "Mo((CH3)3CN)2(N(CH3)2)2", "sum": "Mo((CH3)3CN)2(N(CH3)2)2(g) + 2 Si* → MoSi2(s) + 2 CH3C(CH2)CH3(g) + 2 CH3NCH2(g) + 2 H2(g) + 2 N*", "steps": [{"step": "Mo((CH3)3CN)2(N(CH3)2)2(g) → Mo((CH3)3CN)2(N(CH3)2)2*", "rev-vdW-DF2": [-3.08, 0.0, 3.7, 3.6, 3.6], "r²SCAN+rVV10": [-3.47, 0.0, 3.7, 3.6, 3.6], "optB88-vdW": [-3.25, 0.0, 3.7, 3.6, 3.6], "RPBE": [-0.06, 0.0, -7.0, -6.8, -6.7]}, {"step": "Mo((CH3)3CN)2(N(CH3)2)2* → Mo((CH3)3CN)2(N(CH3)2)* + N(CH3)2*", "rev-vdW-DF2": [-1.5, 0.3, 9.8, 10.4, 10.8], "r²SCAN+rVV10": [-1.59, 0.36, 9.3, 9.9, 10.4], "optB88-vdW": [-1.4, 0.3, 9.8, 10.4, 10.8], "RPBE": [-1.81, 0.23, 10.6, 11.0, 11.3], "bonds_at_the_saddle": "Mo–N 3.82 Å", "log10_prefactor": 13.0}, {"step": "Mo((CH3)3CN)2(N(CH3)2)* → Mo((CH3)3CN)2* + N(CH3)2*", "rev-vdW-DF2": [-0.67, 0.38, 9.8, 10.5, 10.9], "r²SCAN+rVV10": [-0.84, 0.49, 8.6, 9.5, 10.1], "optB88-vdW": [-0.62, 0.37, 9.9, 10.6, 11.0], "RPBE": [-0.71, 0.24, 11.3, 11.7, 12.0], "bonds_at_the_saddle": "Mo–N 2.98 Å", "log10_prefactor": 13.8}, {"step": "Mo((CH3)3CN)2* → Mo((CH3)3CN)* + (CH3)3CN*", "rev-vdW-DF2": [-0.15, 1.24, -0.8, 1.5, 3.1], "r²SCAN+rVV10": [-0.09, 1.34, -1.8, 0.6, 2.4], "optB88-vdW": [-0.14, 1.24, -0.7, 1.5, 3.1], "RPBE": [-0.35, 1.39, -2.4, 0.2, 2.0], "bonds_at_the_saddle": "Mo–N 2.51 Å", "log10_prefactor": 12.4}, {"step": "Mo((CH3)3CN)* → Mo(CH3C(CH2)(CH3)N)* + H*", "rev-vdW-DF2": [-0.11, 1.04, 2.8, 4.5, 5.7], "r²SCAN+rVV10": [-0.06, 1.13, 1.9, 3.7, 5.0], "optB88-vdW": [-0.12, 1.11, 2.1, 3.9, 5.2], "RPBE": [-0.08, 1.16, 1.5, 3.5, 4.8], "bonds_at_the_saddle": "C–H 1.78 Å", "log10_prefactor": 13.7}, {"step": "Mo(CH3C(CH2)(CH3)N)* → Mo* + CH3C(CH2)(CH3)N*", "note": "Its lowest proposed path only rose, with no saddle, so the barrier is a lower bound for that path.", "rev-vdW-DF2": [-0.03, 0.88, 2.9, 4.5, 5.7], "r²SCAN+rVV10": [-0.14, 0.69, 5.0, 6.2, 7.1], "optB88-vdW": [-0.04, 0.87, 3.0, 4.6, 5.8], "RPBE": [0.33, 1.3, -1.6, 0.8, 2.5], "log10_prefactor": 12.3}, {"step": "(CH3)3CN* → CH3C(CH2)(CH3)N* + H*", "rev-vdW-DF2": [-0.4, 1.81, -5.0, -1.9, 0.3], "r²SCAN+rVV10": [-0.52, 1.79, -4.8, -1.7, 0.5], "optB88-vdW": [-0.41, 1.91, -6.0, -2.7, -0.4], "RPBE": [-0.38, 1.85, -5.4, -2.2, 0.0], "bonds_at_the_saddle": "C–H 1.47 Å", "log10_prefactor": 14.1}, {"step": "CH3C(CH2)(CH3)N* → CH3C(CH2)CH3* + N*", "times": "2", "rev-vdW-DF2": [0.18, 0.8, 5.9, 7.4, 8.4], "r²SCAN+rVV10": [0.17, 0.87, 5.2, 6.8, 7.9], "optB88-vdW": [0.14, 0.74, 6.6, 7.9, 8.8], "RPBE": [0.06, 0.57, 8.4, 9.4, 10.1], "bonds_at_the_saddle": "C–N 2.62 Å", "log10_prefactor": 14.4}, {"step": "CH3C(CH2)CH3* → CH3C(CH2)CH3(g)", "times": "2", "rev-vdW-DF2": [1.19, 1.19, 6.0, 8.1, 9.5], "r²SCAN+rVV10": [1.34, 1.34, 4.4, 6.7, 8.4], "optB88-vdW": [1.19, 1.19, 5.9, 8.0, 9.4], "RPBE": [0.23, 0.23, 13.0, 13.1, 13.1], "log10_prefactor": 18.5}, {"step": "N(CH3)2* → CH3NCH2* + H*", "times": "2", "rev-vdW-DF2": [0.32, 1.15, 1.5, 3.4, 4.7], "r²SCAN+rVV10": [0.26, 1.2, 0.9, 2.9, 4.3], "optB88-vdW": [0.31, 1.17, 1.2, 3.1, 4.5], "RPBE": [0.48, 1.32, -0.3, 1.9, 3.4], "bonds_at_the_saddle": "C–H 1.75 Å", "log10_prefactor": 13.5}, {"step": "CH3NCH2* → CH3NCH2(g)", "times": "2", "rev-vdW-DF2": [1.63, 1.63, 1.2, 4.1, 6.1], "r²SCAN+rVV10": [1.82, 1.82, -0.8, 2.5, 4.7], "optB88-vdW": [1.66, 1.66, 1.0, 3.9, 5.9], "RPBE": [0.84, 0.84, 9.7, 11.1, 12.0], "log10_prefactor": 18.5}, {"step": "2 H* → H2*", "times": "2", "rev-vdW-DF2": [0.98, 1.68, -3.9, -0.9, 1.2], "r²SCAN+rVV10": [1.19, 1.86, -5.8, -2.5, -0.1], "optB88-vdW": [1.0, 1.76, -4.7, -1.6, 0.6], "RPBE": [0.97, 1.75, -4.6, -1.5, 0.7], "bonds_at_the_saddle": "H–H 0.95 Å", "log10_prefactor": 13.8}, {"step": "H2* → H2(g)", "times": "2", "rev-vdW-DF2": [0.06, 0.06, 11.5, 11.4, 11.4], "r²SCAN+rVV10": [0.06, 0.06, 11.5, 11.5, 11.4], "optB88-vdW": [0.08, 0.08, 11.3, 11.3, 11.2], "RPBE": [-0.02, 0.0, 12.3, 12.1, 12.0], "log10_prefactor": 12.0}, {"step": "Mo* → Mo(s)", "reaction_energy_eV": {"rev-vdW-DF2": -0.7, "r²SCAN+rVV10": -0.64, "optB88-vdW": -0.71, "RPBE": -0.48}}, {"step": "1/2 Mo(s) + Si* → 1/2 MoSi2(s)", "times": "2", "reaction_energy_eV": {"rev-vdW-DF2": -0.72, "r²SCAN+rVV10": -0.85, "optB88-vdW": -0.66, "RPBE": -0.72}}]}, {"dose": "SiH4", "sum": "2 SiH4(g) → 4 H2(g) + 2 Si*", "steps": [{"step": "SiH4(g) → SiH4*", "times": "2", "rev-vdW-DF2": [-0.23, 0.0, 5.2, 5.1, 5.1], "r²SCAN+rVV10": [-0.22, 0.0, 5.2, 5.1, 5.1], "optB88-vdW": [-0.28, 0.0, 5.2, 5.1, 5.1], "RPBE": [0.1, 0.1, 3.1, 3.6, 3.9]}, {"step": "SiH4* → SiH3* + H*", "times": "2", "rev-vdW-DF2": [-1.08, 0.46, 6.4, 7.2, 7.7], "r²SCAN+rVV10": [-1.25, 0.39, 7.2, 7.8, 8.3], "optB88-vdW": [-1.06, 0.55, 5.5, 6.4, 7.0], "RPBE": [-1.09, 0.6, 5.0, 6.0, 6.7], "bonds_at_the_saddle": "Si–H 1.83 Å", "log10_prefactor": 11.2}, {"step": "SiH3* → SiH2* + H*", "times": "2", "rev-vdW-DF2": [-0.35, 0.28, 8.9, 9.3, 9.6], "r²SCAN+rVV10": [-0.47, 0.24, 9.2, 9.6, 9.9], "optB88-vdW": [-0.28, 0.4, 7.5, 8.2, 8.7], "RPBE": [-0.2, 0.49, 6.6, 7.4, 8.0], "bonds_at_the_saddle": "Si–H 1.99 Å", "log10_prefactor": 11.7}, {"step": "SiH2* → SiH* + H*", "times": "2", "rev-vdW-DF2": [-0.22, 0.57, 6.9, 7.9, 8.6], "r²SCAN+rVV10": [-0.29, 0.65, 6.1, 7.3, 8.1], "optB88-vdW": [-0.13, 0.63, 6.4, 7.4, 8.2], "RPBE": [-0.25, 0.64, 6.2, 7.3, 8.1], "bonds_at_the_saddle": "Si–H 2.00 Å", "log10_prefactor": 13.0}, {"step": "SiH* → Si* + H*", "times": "2", "rev-vdW-DF2": [-0.4, 0.44, 8.8, 9.6, 10.1], "r²SCAN+rVV10": [-0.34, 0.53, 7.9, 8.8, 9.5], "optB88-vdW": [-0.42, 0.46, 8.6, 9.4, 10.0], "RPBE": [-0.44, 0.44, 8.8, 9.6, 10.1], "bonds_at_the_saddle": "Si–H 1.57 Å", "log10_prefactor": 13.4}, {"step": "2 H* → H2*", "times": "4", "values": "as above"}, {"step": "H2* → H2(g)", "times": "4", "values": "as above"}]}, {"dose": "H2", "sum": "3 H2(g) + 2 N* → 2 NH3(g)", "steps": [{"step": "H2(g) → H2*", "times": "3", "rev-vdW-DF2": [-0.06, 0.0, 5.8, 5.7, 5.7], "r²SCAN+rVV10": [-0.06, 0.0, 5.8, 5.7, 5.7], "optB88-vdW": [-0.08, 0.0, 5.8, 5.7, 5.7], "RPBE": [0.02, 0.02, 5.8, 5.7, 5.7]}, {"step": "H2* → 2 H*", "times": "3", "rev-vdW-DF2": [-0.98, 0.7, 3.0, 4.2, 4.9], "r²SCAN+rVV10": [-1.19, 0.66, 3.4, 4.5, 5.2], "optB88-vdW": [-1.0, 0.76, 2.4, 3.6, 4.5], "RPBE": [-0.97, 0.78, 2.2, 3.4, 4.3], "bonds_at_the_saddle": "H–H 0.95 Å", "log10_prefactor": 10.3}, {"step": "H* + N* → NH*", "times": "2", "rev-vdW-DF2": [0.03, 1.3, -0.2, 2.1, 3.7], "r²SCAN+rVV10": [0.06, 1.43, -1.6, 1.0, 2.8], "optB88-vdW": [0.09, 1.39, -1.2, 1.3, 3.1], "RPBE": [0.07, 1.35, -0.7, 1.7, 3.4], "bonds_at_the_saddle": "N–H 1.57 Å", "log10_prefactor": 13.6}, {"step": "NH* + H* → NH2*", "times": "2", "rev-vdW-DF2": [0.12, 1.8, -5.0, -1.8, 0.4], "r²SCAN+rVV10": [0.12, 1.85, -5.7, -2.3, 0.0], "optB88-vdW": [0.15, 1.88, -6.0, -2.6, -0.2], "RPBE": [-0.11, 1.81, -5.2, -1.9, 0.3], "bonds_at_the_saddle": "N–H 1.56 Å", "log10_prefactor": 14.0}, {"step": "NH2* + H* → NH3*", "times": "2", "rev-vdW-DF2": [0.58, 1.45, -2.7, -0.1, 1.8], "r²SCAN+rVV10": [0.64, 1.57, -4.0, -1.2, 0.8], "optB88-vdW": [0.67, 1.54, -3.7, -0.9, 1.1], "RPBE": [0.58, 1.54, -3.7, -0.9, 1.1], "bonds_at_the_saddle": "N–H 1.47 Å", "log10_prefactor": 12.6}, {"step": "NH3* → NH3(g)", "times": "2", "rev-vdW-DF2": [0.94, 0.94, 6.5, 8.0, 9.0], "r²SCAN+rVV10": [1.09, 1.09, 4.9, 6.7, 8.0], "optB88-vdW": [0.91, 0.91, 6.8, 8.2, 9.2], "RPBE": [0.59, 0.59, 10.2, 11.1, 11.7], "log10_prefactor": 16.3}]}]}, "competing_reactions": {"fastest_steps_of_each_reactant_and_ligand": {"Mo((CH3)3CN)2(N(CH3)2)2*": [{"step": "Mo((CH3)3CN)2(N(CH3)2)2* → Mo((CH3)3CN)2(N(CH3)2)* + N(CH3)2*", "values": "as above"}, {"step": "Mo((CH3)3CN)2(N(CH3)2)2* + H* → Mo((CH3)3CN)2(N(CH3)2)* + HN(CH3)2*", "rev-vdW-DF2": [-1.14, 1.59, -2.4, 0.4, 2.4], "r²SCAN+rVV10": [-1.21, 1.73, -4.0, -0.9, 1.3], "optB88-vdW": [-0.95, 1.68, -3.4, -0.4, 1.8], "RPBE": [-1.35, 1.57, -2.3, 0.5, 2.5], "bonds_at_the_saddle": "Mo–N 3.65 Å, N–H 1.45 Å", "log10_prefactor": 14.4}, {"step": "Mo((CH3)3CN)2(N(CH3)2)2* → Mo((CH3)3CN)2(CH3NCH2)(N(CH3)2)* + H*", "rev-vdW-DF2": [0.04, 1.36, -2.2, 0.2, 1.8], "r²SCAN+rVV10": [-0.03, 1.47, -3.3, -0.8, 1.0], "optB88-vdW": [0.07, 1.39, -2.4, 0.0, 1.7], "RPBE": [-0.18, 2.11, -10.1, -6.4, -3.7], "bonds_at_the_saddle": "C–H 1.62 Å", "log10_prefactor": 12.2}, {"step": "Mo((CH3)3CN)2(N(CH3)2)2* → Mo((CH3)3CN)2(N(CH3)2)2(g)", "rev-vdW-DF2": [3.08, 3.08, -8.6, -3.1, 0.7], "r²SCAN+rVV10": [3.47, 3.47, -12.7, -6.5, -2.1], "optB88-vdW": [3.25, 3.25, -10.4, -4.6, -0.5], "RPBE": [0.06, 0.06, 13.0, 13.1, 13.1], "log10_prefactor": 24.0}], "SiH4*": [{"step": "SiH4* → SiH4(g)", "rev-vdW-DF2": [0.23, 0.23, 11.5, 11.7, 11.8], "r²SCAN+rVV10": [0.22, 0.22, 11.5, 11.8, 11.9], "optB88-vdW": [0.28, 0.28, 11.0, 11.3, 11.5], "RPBE": [-0.1, 0.0, 13.0, 13.1, 13.1], "log10_prefactor": 13.7}, {"step": "SiH4* → SiH3* + H*", "values": "as above"}], "H2*": [{"step": "H2* → H2(g)", "values": "as above"}, {"step": "H2* → 2 H*", "values": "as above"}], "(CH3)3CN*": [{"step": "(CH3)3CN* → CH3C(CH2)(CH3)N* + H*", "values": "as above"}], "N(CH3)2*": [{"step": "N(CH3)2* → CH3NCH2* + H*", "values": "as above"}]}, "the_precursor_alone": {"about": "One dose and purge of the precursor on the clean face at 400 °C, in rev-vdW-DF2's simulation.", "gases_given_off_less_taken_up_per_nm2": {"CH3NCH2(g)": 9.3, "CH3C(CH2)CH3(g)": 7.7, "H2(g)": 6.6, "Mo((CH3)3CN)2(N(CH3)2)2(g)": -4.7, "(CH3)3CNH2(g)": 1.7, "HN(CH3)2(g)": 0.16, "NH3(g)": 0.027}, "left_on_each_nm2": {"N*": 7.7, "H*": 0.12}, "one_of_its_routes": "3/7 MoSi2(s) + Mo((CH3)3CN)2(N(CH3)2)2(g) → 2/7 Mo5Si3(s) + (CH3)3CNH2(g) + CH3C(CH2)CH3(g) + 2 CH3NCH2(g) + 1/2 H2(g) + N*", "steps": [{"step": "Mo((CH3)3CN)2(N(CH3)2)2(g) → Mo((CH3)3CN)2(N(CH3)2)2*", "values": "as above"}, {"step": "Mo((CH3)3CN)2(N(CH3)2)2* → Mo((CH3)3CN)2(N(CH3)2)* + N(CH3)2*", "values": "as above"}, {"step": "Mo((CH3)3CN)2(N(CH3)2)* → Mo((CH3)3CN)2* + N(CH3)2*", "values": "as above"}, {"step": "Mo((CH3)3CN)2* → Mo((CH3)3CN)* + (CH3)3CN*", "values": "as above"}, {"step": "Mo((CH3)3CN)* → Mo(CH3C(CH2)(CH3)N)* + H*", "values": "as above"}, {"step": "Mo(CH3C(CH2)(CH3)N)* → Mo* + CH3C(CH2)(CH3)N*", "values": "as above"}, {"step": "CH3C(CH2)(CH3)N* → CH3C(CH2)CH3* + N*", "values": "as above"}, {"step": "CH3C(CH2)CH3* → CH3C(CH2)CH3(g)", "values": "as above"}, {"step": "N(CH3)2* → CH3NCH2* + H*", "times": "2", "values": "as above"}, {"step": "(CH3)3CN* + H* → (CH3)3CNH*", "rev-vdW-DF2": [0.22, 1.66, -3.6, -0.7, 1.4], "r²SCAN+rVV10": [0.21, 1.71, -4.2, -1.1, 1.1], "optB88-vdW": [0.23, 1.73, -4.3, -1.2, 1.0], "RPBE": [-0.26, 1.62, -3.2, -0.3, 1.8], "bonds_at_the_saddle": "N–H 1.59 Å", "log10_prefactor": 14.0}, {"step": "(CH3)3CNH* + H* → (CH3)3CNH2*", "rev-vdW-DF2": [0.36, 1.37, -1.2, 1.2, 3.0], "r²SCAN+rVV10": [0.4, 1.5, -2.6, 0.1, 2.0], "optB88-vdW": [0.45, 1.45, -2.1, 0.5, 2.3], "RPBE": [0.4, 1.48, -2.4, 0.3, 2.1], "bonds_at_the_saddle": "N–H 1.54 Å", "log10_prefactor": 13.3}, {"step": "(CH3)3CNH2* → (CH3)3CNH2(g)", "rev-vdW-DF2": [1.37, 1.37, 3.7, 6.0, 7.6], "r²SCAN+rVV10": [1.51, 1.51, 2.2, 4.7, 6.5], "optB88-vdW": [1.41, 1.41, 3.3, 5.6, 7.3], "RPBE": [0.55, 0.55, 12.4, 13.1, 13.1], "log10_prefactor": 18.0}, {"step": "CH3NCH2* → CH3NCH2(g)", "times": "2", "values": "as above"}, {"step": "2 H* → H2*", "times": "1/2", "values": "as above"}, {"step": "H2* → H2(g)", "times": "1/2", "values": "as above"}, {"step": "Mo* → Mo(s)", "values": "as above"}, {"step": "5/7 MoSi2(s) → 1/7 Mo5Si3(s) + Si*", "times": "2", "reaction_energy_eV": {"rev-vdW-DF2": 0.59, "r²SCAN+rVV10": 0.69, "optB88-vdW": 0.53, "RPBE": 0.58}}, {"step": "1/2 Mo(s) + Si* → 1/2 MoSi2(s)", "times": "2", "values": "as above"}]}, "by_thermodynamics": {"about": "Each reactant's most favourable overall reaction by itself or with the film, whatever its rate, among the calculated solids and this network's gases, by rev-vdW-DF2's free energy at 300 °C.", "Mo((CH3)3CN)2(N(CH3)2)2": {"reaction": "13/6 MoSi2(s) + Mo((CH3)3CN)2(N(CH3)2)2(g) → Si3N4(s) + 19/6 MoC(s) + 4/3 SiC(s) + 15/2 CH4(g)", "electronic energy, and free energy at 200, 300 and 400 °C with each gas at 1 bar, in eV": {"rev-vdW-DF2": [-10.04, -14.23, -14.95, -15.66], "r²SCAN+rVV10": [-10.97, -15.16, -15.88, -16.59], "optB88-vdW": [-10.77, -14.96, -15.68, -16.39], "RPBE": [-8.23, -12.43, -13.14, -13.85]}, "agreement": "The functionals agree on the sign at 300 °C, where they differ by up to 2.74 eV, or 18% of its mean size."}, "SiH4": {"reaction": "SiH4(g) → Si(s) + 2 H2(g)", "electronic energy, and free energy at 200, 300 and 400 °C with each gas at 1 bar, in eV": {"rev-vdW-DF2": [-0.24, -0.74, -0.84, -0.94], "r²SCAN+rVV10": [-0.18, -0.69, -0.78, -0.88], "optB88-vdW": [-0.2, -0.7, -0.8, -0.9], "RPBE": [0.0, -0.51, -0.6, -0.7]}, "agreement": "The functionals agree on the sign at 300 °C, where they differ by up to 0.24 eV, or 32% of its mean size."}, "H2": "none"}, "decomposition_in_the_gas": {"method": "Single points in Gaussian bases in our DFT code, on PBE0-D3(BJ) structures, for the single steps that a search with the learned potential OrbMol-v2 found likeliest. Saddles have transition-state theory's rates, and bonds that break without one a ceiling, from rejoining at every collision. The rates are for 10 Pa of the vapour in 100 Pa of N2, and are forward ones alone, so less is lost where the products rejoin. Surfaces, chains and routes of several steps aren't counted, and can be far faster. Against 5 measured rates of silanes' and aluminium alkyls' eliminations at high pressure, the rates were off by a mean factor of 18.1 in ωB97M-V, 19.8 in PBE0-D3(BJ) and 86.0 in r²SCAN-D4. As free-energy barriers, in ωB97M-V, 8 differences between them of over 0.2 eV (0.68 on average) were 29% off, and 100% had the right sign. So ωB97M-V missed our pass mark (tenfold, with differences under 50% off and 85% right in sign). No transition metal's rate was checked, nor the slowing at low pressure. These rates aren't in the simulation.", "Mo((CH3)3CN)2(N(CH3)2)2": {"fastest_at_400_°C": "Mo((CH3)3CN)2(N(CH3)2)2 → Mo(CH3C(CH3)N)((CH3)3CN)(N(CH3)2)2 + CH3", "log10 of a ceiling on the calculated channels' forward rate per second at 200, 300 and 400 °C": {"ωB97M-V": [-6.4, -2.9, 0.1], "PBE0-D3(BJ)": [-5.2, -2.0, 0.5], "r²SCAN-D4": [-5.2, -1.6, 1.5], "ωB97M(2)": [-6.3, -3.0, -0.6]}}, "SiH4": {"fastest_at_400_°C": "SiH4 → SiH2 + H2", "doubts": ["This molecule is one of the check's. At 837 °C and high pressure, ωB97M-V's rate for single molecules is 7.4 times too slow."], "log10 of the calculated channels' forward rate per second at 200, 300 and 400 °C": {"ωB97M-V": [-13.9, -9.4, -6.3], "PBE0-D3(BJ)": [-14.8, -10.2, -6.9], "r²SCAN-D4": [-15.2, -10.5, -7.2], "ωB97M(2)": [-14.9, -10.2, -7.0], "CCSD(T)": [-14.4, -9.8, -6.7]}}, "H2": {"fastest_at_400_°C": "H2 → 2 H", "log10 of a ceiling on the calculated channels' forward rate per second at 200, 300 and 400 °C": {"ωB97M-V": [-39.8, -31.6, -25.8], "PBE0-D3(BJ)": [-38.0, -30.1, -24.5], "r²SCAN-D4": [-39.4, -31.3, -25.6], "ωB97M(2)": [-39.8, -31.6, -25.8], "CCSD(T)": [-40.2, -31.9, -26.1]}}}}, "simulated_growth": {"about": "Simulated every 25 °C. Growth is the metal's atoms a nm² in the last cycle, and counts from 0.15. It's unlimited, as in chemical vapour deposition, if it's over 30 or if a dose of the precursor by itself still deposits over a quarter as much after 200 to 1,900 s of it, on the shared steps, which lack any traps or routes that this cycle's add. That deposit may then still be changing, by tenfold or more. What one reactant deposits otherwise is named at about that share, and etching is a net loss of the metal. Such rates assume an endless supply of gas. Self-limited growth needn't be saturated, since the cycle may clear the residues that stop a reactant by itself. A window is where growth is self-limited, the metal's share of the deposit is within 9 at.% of the film's, the precursor doesn't go on depositing with its residues, and no foreign solid is named. One is named only if it's favoured at the end of every dose (in unlimited growth, of the precursor's), among the elements and the incomplete set of compounds, nearly all binary, that were calculated. The face also has to hold over one atom a nm² of each of its foreign elements, even if only in whole ligands, so a solid may be favoured within a window too. Of several, the one that gains most for each of its atoms is named, though another may be more stable. Wherever growth passed those tests as self-limited, up to five cycles were also run with the precursor's dose 100 times as long, and likewise with that of any co-reactant with Al or Zn. The precursor's part of a deposit is its metal, and that co-reactant's is all the rest. Unless that part was then under 4.5 atoms a nm², or under 7.5 times the usual growth, whole runs followed with the dose 10 and 100 times as long, and one that swings gives its mean. A rise from one length to the next is steep if each usual dose's length adds over 0.15 atoms a nm², and over a quarter of the usual growth. Growth doesn't count as self-limited where that part passes 45 atoms a nm² (80 for the precursor on a metal, with a co-reactant of Si or B, or with one of Al or Zn where the precursor alone deposits under 0.15) with or after a steep rise, even if it then levels off. Where the hundredfold dose gave under 45, but over 13.5 and over 22.5 times the usual growth, a dose 1,000 times as long was run too, which counts only if its own rise is steep. All those runs start from the clean face, which a longer dose can poison sooner, so a rise can be missed. The amounts are given up to 400 °C, and not for the further runs. All four functionals put every checked deposition from a halide, a carbonyl or RuO4 too far uphill, by about half of its enthalpy's mean size, so a lack of growth, or etching, may be false even where they agree.", "doubt": "Any metal from the precursor by itself grows at this compound face's rates, though it would soon cover the face, so such growth may be false. The precursor's carbon has no sink in the model's main runs, so any that stays shuts the face, and limits the growth by assumption. A lack of deposition by the precursor alone, or a window's upper end, is therefore no sign that it's stable. In the other limit, if its carbon can also become graphite with no barrier, which may be too easy, the precursor alone first goes on depositing at 500 °C in rev-vdW-DF2. Only bare C atoms and chains become graphite, so any other fragments can jam the face, and delay that by over 100 K. Near or below the simulated amounts of N* and Si*, DFT's layers rebuild the face or react, so their saturation is unsure, and a real face may go on reacting.", "rev-vdW-DF2": {"outcomes": {"50 to 425 °C": "no growth of MoSi2, with solid Si3N4 favoured", "450 to 475 °C": "self-limited growth, with solid Si3N4 favoured", "500 °C": "self-limited growth, with solid Si3N4 favoured; the precursor by itself deposits more if its residues can form MoN", "525 to 650 °C": "unlimited growth, with solid Si3N4 favoured; the precursor by itself deposits more if its residues can form MoN"}, "°C": [100, 150, 200, 250, 300, 350, 400], "Mo in a cycle": [0, 0, 0.01, 0.013, 0, 0.013, 0.048], "Si in a cycle": [0, 0.0067, 0.021, 0.027, 0.0097, 0.025, 0.095], "Mo from the precursor alone, with no sink for its carbon": [0, 0, 0.011, 0.011, 0.011, 0, 0], "Mo from the precursor alone, if its residues can form solids, and its carbon graphite, with no barrier": [0, 0, 0.028, 0.023, 0.015, 0.0059, 0], "still_changing_in_the_last_cycle": "175 to 275 °C", "earlier_cycles_that_did_grow_where_the_last_doesn't,_if_ten_or_more": {"250 °C": 14, "275 °C": 14, "300 °C": 11}, "C left in broken ligands by its first dose": [0, 0, 0, 0.0056, 0], "at_400_°C_where_the_cycles_give_no_growth": {"left_on_each_nm2": {"Si*": 17, "N*": 9.5, "H*": 0.11}, "most_limiting_step": "NH* + H* → NH2*, in the dose and purge of H2. Its barrier on the bare face is 1.80 eV. Made ten times faster both ways, it raises the growth a few cycles later from 0.048 to 0.11, the most of 22 tried that pile up no residue. Over the last 20 of 200 more cycles the mean growth is 0.11 with that haste, and 0.048 without."}}, "r²SCAN+rVV10": {"outcomes": {"50 to 225 °C": "no growth of MoSi2, with solid Si3N4 favoured", "250 to 300 °C": "no growth of MoSi2, with solid Si3N4 favoured; the precursor by itself deposits more if its residues can form MoN", "325 to 400 °C": "no growth of MoSi2, with solid Si3N4 favoured", "425 to 575 °C": "self-limited growth, with solid Si3N4 favoured", "600 to 625 °C": "self-limited growth, with solid Si3N4 favoured; the precursor by itself deposits more if its residues can form MoN", "650 °C": "unlimited growth, with solid Si3N4 favoured; the precursor by itself deposits more if its residues can form MoN"}, "°C": [100, 150, 200, 250, 300, 350, 400], "Mo in a cycle": [0, 0, 0.032, 0.0061, 0.014, 0.033, 0.089], "Si in a cycle": [0, 0, 0.065, 0.012, 0.028, 0.065, 0.18], "Mo from the precursor alone, with no sink for its carbon": [0, 0, 0.021, 0.025, 0.0056, 0, 0], "the same if its residues can form solids": [0, 0, 0.025, 0.18, 0.85, 0, 0], "Mo from the precursor alone, if its residues can form solids, and its carbon graphite, with no barrier": [0, 0, 0.025, 0.18, 0.85, 0, 0], "still_changing_in_the_last_cycle": "200 to 250 and 300 °C", "earlier_cycles_that_did_grow_where_the_last_doesn't,_if_ten_or_more": {"225 °C": 20, "250 °C": 17, "275 °C": 15, "300 °C": 14, "325 °C": 12, "350 °C": 10}, "C left in broken ligands by its first dose": [0.03, 0.4, 0.033, 0, 0, 0, 0], "at_400_°C_where_the_cycles_give_no_growth": {"left_on_each_nm2": {"Si*": 17, "N*": 11, "H*": 0.75, "NH*": 0.056}, "most_limiting_step": "NH* + H* → NH2*, in the dose and purge of H2. Its barrier on the bare face is 1.85 eV. Made ten times faster both ways, it raises the growth a few cycles later from 0.089 to 0.32, the most of 20 tried that pile up no residue. Over the last 20 of 200 more cycles the mean growth is 0.33 with that haste, and 0.089 without."}}, "optB88-vdW": {"outcomes": {"50 to 475 °C": "no growth of MoSi2, with solid Si3N4 favoured", "500 °C": "unlimited growth, with solid Si3N4 favoured", "525 to 650 °C": "unlimited growth, with solid Si3N4 favoured; the precursor by itself deposits more if its residues can form MoN"}, "°C": [100, 150, 200, 250, 300, 350, 400], "Mo in a cycle": [0, 0, 0.0093, 0.019, 0, 0, 0.0052], "Si in a cycle": [0.0067, 0, 0.018, 0.038, 0.0093, 0, 0.01], "Mo from the precursor alone, with no sink for its carbon": [0, 0, 0.023, 0.0055, 0.011, 0.021, 0], "Mo from the precursor alone, if its residues can form solids, and its carbon graphite, with no barrier": [0, 0, 0.027, 0.012, 0.025, 0.006, 0], "still_changing_in_the_last_cycle": "200 to 300 °C", "earlier_cycles_that_did_grow_where_the_last_doesn't,_if_ten_or_more": {"275 °C": 15, "300 °C": 13, "325 °C": 12}, "C left in broken ligands by its first dose": [0, 0, 0, 0, 0.011], "at_400_°C_where_the_cycles_give_no_growth": {"left_on_each_nm2": {"Si*": 17, "N*": 11, "H*": 0.29}, "most_limiting_step": "2 N* → N2*, in the dose and purge of SiH4. Its barrier on the bare face is 2.87 eV. Made ten times faster both ways, it raises the growth a few cycles later from 0.0052 to 0.015, the most of 21 tried that pile up no residue. Over the last 20 of 200 more cycles the mean growth is 0.019 with that haste, and 0.0052 without."}}, "RPBE": {"outcomes": {"50 to 650 °C": "no growth of MoSi2"}, "°C": [100, 150, 200, 250, 300, 350, 400], "Mo in a cycle": [0, 0, 0, 0, 0, 0, 0], "Si in a cycle": [0, 0, 0, 0, 0, 0, 0], "Mo from the precursor alone, with no sink for its carbon": [0, 0, 0, 0, 0, 0, 0], "Mo from the precursor alone, if its residues can form solids, and its carbon graphite, with no barrier": [0, 0, 0, 0, 0, 0, 0], "C left in broken ligands by its first dose": [0, 0, 0, 0, 0, 0, 0], "at_400_°C_where_the_cycles_give_no_growth": {"left_on_each_nm2": {"Si*": 6.4, "H*": 0.22}, "most_limiting_step": "Mo((CH3)3CN)2(N(CH3)2)2* → Mo((CH3)3CN)2(N(CH3)2)* + N(CH3)2*, in the dose and purge of Mo((CH3)3CN)2(N(CH3)2)2. Its barrier on the bare face is 0.23 eV. Made ten times faster both ways, it raises the growth a few cycles later from 8.6e-08 to 7.7e-07, the most of 22 tried that pile up no residue. Over the last 20 of 200 more cycles the mean growth is 7.7e-07 with that haste, and 8.6e-08 without."}}, "rev-vdW-DF2, if every adsorbate crowds every other": {"50 to 275 °C": "no growth of MoSi2, with solid Si3N4 favoured", "300 to 375 °C": "no growth of MoSi2, with solid Si3N4 favoured; the precursor by itself deposits more if its residues can form MoN", "400 to 450 °C": "no growth of MoSi2, with solid Si3N4 favoured", "475 °C": "self-limited growth, off the film's composition, with solid Si3N4 favoured", "500 °C": "unlimited growth, off the film's composition, with solid Si3N4 favoured; the precursor by itself deposits more if its residues can form MoN", "525 to 625 °C": "unlimited growth, with solid Si3N4 favoured; the precursor by itself deposits more if its residues can form MoN", "650 °C": "no growth of MoSi2; the precursor by itself deposits more if its residues can form MoN"}}, "one_simulated_cycle": {"about": "Cycle 58 of rev-vdW-DF2's simulation at 450 °C, on each nm². Only the largest amounts are given.", "doses": [{"dose": "Mo((CH3)3CN)2(N(CH3)2)2", "gases_given_off_less_taken_up": {"H2(g)": 0.36, "CH3NCH2(g)": 0.36, "CH3C(CH2)CH3(g)": 0.36, "Mo((CH3)3CN)2(N(CH3)2)2(g)": -0.18, "N2(g)": 0.014}, "left_after_its_purge": {"Si*": 17, "N*": 9.2}, "change_in_solids": {"MoSi2(s)": 0.18}}, {"dose": "SiH4", "gases_given_off_less_taken_up": {"H2(g)": 0.72, "SiH4(g)": -0.36, "N2(g)": 0.029}, "left_after_its_purge": {"Si*": 17, "N*": 9.2}, "change_in_solids": {}}, {"dose": "H2", "gases_given_off_less_taken_up": {"H2(g)": -0.34, "NH3(g)": 0.23, "N2(g)": 0.023}, "left_after_its_purge": {"Si*": 17, "N*": 8.9}, "change_in_solids": {}}]}, "simulated_window_up_to_400_°C": {"rev-vdW-DF2": "none", "r²SCAN+rVV10": "none", "optB88-vdW": "none", "RPBE": "none", "agreement": "No functional has one.", "rev-vdW-DF2, if every adsorbate crowds every other": "none"}}